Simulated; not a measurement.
{"material": "YScO₃/Ba₀.₅Pb₀.₅Ti₀.₅Ge₀.₅O₃ on Ba₀.₅Pb₀.₅Ti₀.₅Ge₀.₅O₃(001)", "family": "junctions of perovskite oxides", "design": {"substrate": "Ba0.5Pb0.5Ti0.5Ge0.5O3", "face": "001", "first": "YScO3", "second": "Ba0.5Pb0.5Ti0.5Ge0.5O3"}, "junction": "YScO₃/Ba₀.₅Pb₀.₅Ti₀.₅Ge₀.₅O₃ on Ba₀.₅Pb₀.₅Ti₀.₅Ge₀.₅O₃(001)", "structure": "perovskite", "substrate": "Ba₀.₅Pb₀.₅Ti₀.₅Ge₀.₅O₃", "face": "(001)", "method": {"program": "dft", "version": "0.2.0 for most permittivities and relaxations of superlattices", "settings": "PAW at 520 eV. Each layer is relaxed in r²SCAN as a strained bulk crystal. Its band edges are those of a dielectric-dependent hybrid, which is PBE0 with its share of exact exchange set once to the inverse of the layer's electronic permittivity in r²SCAN. r²SCAN adds the shifts from a finer k-mesh and from spin–orbit coupling. The potentials at the atoms of an r²SCAN superlattice line up the two layers, whose middles are held while the interfaces relax, and the barriers are the mean of its two interfaces'."}, "check_against_measurements": {"summary": "The barrier for holes was compared with five measured junctions (Schafranek et al., 2011; Treske et al., 2015; Baniecki et al., 2017; Kim et al., 2019; Hoffmann et al., 2026), which are too few for a verdict. Two of the five are photoemission values that their authors think 0.3 and 0.4 eV too small, and two more junctions were left out since laboratories disagree. Its mean error was 0.58 eV in a value, more than the measured values' mean size of 0.34 eV, and 0.43 eV in a change between two junctions, which beats predicting no change (0.73 eV) only through one of the five. Two barriers calculated as 1.1 eV were measured as 0.16 and 0.30 eV, and one calculated as −0.54 eV as 0.15 eV. HSE06, which hadn't been chosen beforehand, did better on the same five, with 0.37 eV in a value and 0.16 eV in a change. The barrier for electrons did worse than predicting no change, with a mean error of 1.2 eV on six junctions, whose values were derived from valence offsets and gaps, or from tunnelling fits that their authors call underestimates (Kim et al., 2017 and 2019; Cho et al., 2021). Alloys and the gaps are unchecked.", "properties": {"barrier for holes": {"bar": "missed, with too few cases, an error in a change of 0.43 eV, against a bar of 0.35 and 0.73 for predicting no change, and an error in a value of 0.58 eV, against a bar of 0.17", "least_change_taken_as_resolved": "0.75 eV"}}, "failed": {"barrier for electrons": "an error in a change of 0.83 eV, against a bar of 0.13 and 0.27 for predicting no change"}}, "warnings": "An alloy is one small ordered cell, the interfaces are undoped, and the atoms don't vibrate. Whether a layer could be grown, or would relax its strain, separate or take another structure, is untested. Each bulk layer keeps a centre of inversion, so a ferroelectric is calculated unpolarised. The superlattice's free planes can polarise. In five junctions with a titanate, barring their moves in the plane changed the r²SCAN line-up by up to 0.05 eV. Relaxed in the DFT code's r²SCAN, eleven alloys' lattice constants lay from 0.1% below to 0.8% above the interpolated ones, so an alloy's strains can be out by that much. Two B cations in equal amounts are in rock-salt order, whose gap may be far from a random alloy's. The layers share an AO plane at one interface and a BO₂ plane at the other, and the barriers are the mean of the two. Those planes leave no charge even where the cations' valences differ, so any electron gas is left out.", "definitions": "The barrier for electrons is the second layer's conduction edge less the first's, and that for holes is the first's valence edge less the second's. Of the four methods, the last is the result, and the only one that the check against measurements speaks of. The substrate only sets the lattice in the plane. Strain is positive under tension, against a lattice that in an alloy is interpolated linearly between calculated ones.", "barriers_from_the_first_layer_into_the_second_eV": {"r²SCAN": {"electrons": -2.323, "holes": -0.181}, "HSE06": {"electrons": -2.445, "holes": -0.407}, "dielectric-dependent hybrid": {"electrons": -2.628, "holes": -0.672}, "that hybrid with spin–orbit coupling": {"electrons": -2.66, "holes": -0.677}}, "calculated_alignment": "straddling (type I)", "layers": [{"material": "YScO₃", "is_an_ordered_model_of_an_alloy": false, "strains_along_the_cell_vectors_in_the_plane_percent": [-0.5, -0.5], "principal_strains_in_the_plane_percent": [-0.5, -0.5], "strain_along_the_growth_percent": 0.78, "mean_bonds_A": {"Sc–O": 2.097}, "mean_B_O_B_angles_degrees": {"in the plane": 141.2, "across the plane": 137.3}, "electronic_permittivity_r2scan": 4.35, "share_of_exact_exchange": 0.23, "orbitals_of_the_edges_r2scan": {"valence": {"O 2p": 0.987, "Y 4d": 0.008}, "conduction": {"O 2p": 0.058, "Sc 3d": 0.836, "Y 4d": 0.105}}, "gap_eV": {"r²SCAN": 4.981, "HSE06": 6.24, "dielectric-dependent hybrid": 6.79, "that hybrid with spin–orbit coupling": 6.783}, "structure_before_relaxing_A": {"symbols": ["O", "O", "O", "O", "O", "O", "O", "O", "O", "O", "O", "O", "Sc", "Sc", "Sc", "Sc", "Y", "Y", "Y", "Y"], "cell": [[5.546, 0.0, 0.0], [0.0, 5.546, 0.0], [0.0, 0.0, 7.906855]], "positions": [[1.24785, 1.52515, -0.197667], [4.02085, 1.24785, 0.197667], [1.52515, 4.29815, -0.197667], [4.29815, 4.02085, 0.197667], [0.277306, 0.0, 1.976714], [2.495694, 2.773, 1.976714], [1.24785, 1.52515, 4.151095], [4.02085, 1.24785, 3.755761], [1.52515, 4.29815, 4.151095], [4.29815, 4.02085, 3.755761], [-0.277306, 0.0, 5.930141], [3.050306, 2.773, 5.930141], [0.0, 0.0, 0.0], [2.773, 2.773, 0.0], [0.0, 0.0, 3.953428], [2.773, 2.773, 3.953428], [2.773, 0.0, 1.976714], [0.0, 2.773, 1.976714], [2.773, 0.0, 5.930141], [0.0, 2.773, 5.930141]]}, "structure_after_relaxing_A": {"symbols": ["O", "O", "O", "O", "O", "O", "O", "O", "O", "O", "O", "O", "Sc", "Sc", "Sc", "Sc", "Y", "Y", "Y", "Y"], "cell": [[5.546, 0.0, 0.0], [0.0, 5.546, 0.0], [0.0, 0.0, 7.944828]], "positions": [[1.085351, 1.690162, 7.403056], [3.858351, 1.082838, 0.541772], [1.687649, 4.463162, 7.403056], [4.460649, 3.855838, 0.541772], [0.713485, 0.304377, 1.986207], [2.059515, 3.077377, 1.986207], [1.085351, 1.690162, 4.514186], [3.858351, 1.082838, 3.430642], [1.687649, 4.463162, 4.514186], [4.460649, 3.855838, 3.430642], [4.832515, -0.304377, 5.958621], [3.486485, 2.468623, 5.958621], [0.0, 0.0, -0.0], [2.773, 2.773, -0.0], [0.0, 0.0, 3.972414], [2.773, 2.773, 3.972414], [2.870682, -0.30953, 1.986207], [-0.097682, 2.46347, 1.986207], [2.675318, 0.30953, 5.958621], [0.097682, 3.08253, 5.958621]]}}, {"material": "Ba₀.₅Pb₀.₅Ti₀.₅Ge₀.₅O₃", "is_an_ordered_model_of_an_alloy": true, "strains_along_the_cell_vectors_in_the_plane_percent": [0.0, 0.0], "principal_strains_in_the_plane_percent": [0.0, 0.0], "strain_along_the_growth_percent": -0.21, "mean_bonds_A": {"Ti–O": 1.989, "Ge–O": 1.93}, "mean_B_O_B_angles_degrees": {"in the plane": 179.1, "across the plane": 180.0}, "electronic_permittivity_r2scan": 5.81, "share_of_exact_exchange": 0.172, "orbitals_of_the_edges_r2scan": {"valence": {"O 2p": 0.711, "Pb 6s": 0.286}, "conduction": {"O 2s": 0.006, "O 2p": 0.075, "Ti 3d": 0.863, "Pb 6p": 0.054}}, "gap_eV": {"r²SCAN": 2.476, "HSE06": 3.388, "dielectric-dependent hybrid": 3.49, "that hybrid with spin–orbit coupling": 3.446}, "structure_before_relaxing_A": {"symbols": ["O", "O", "O", "O", "O", "O", "O", "O", "O", "O", "O", "O", "Ti", "Ge", "Ge", "Ti", "Ba", "Pb", "Ba", "Pb"], "cell": [[5.546, 0.0, 0.0], [0.0, 5.546, 0.0], [0.0, 0.0, 7.844]], "positions": [[1.24785, 1.52515, -0.196081], [4.02085, 1.24785, 0.196081], [1.52515, 4.29815, -0.196081], [4.29815, 4.02085, 0.196081], [0.277327, 0.0, 1.961], [2.495673, 2.773, 1.961], [1.24785, 1.52515, 4.118081], [4.02085, 1.24785, 3.725919], [1.52515, 4.29815, 4.118081], [4.29815, 4.02085, 3.725919], [-0.277327, 0.0, 5.883], [3.050327, 2.773, 5.883], [0.0, 0.0, 0.0], [2.773, 2.773, 0.0], [0.0, 0.0, 3.922], [2.773, 2.773, 3.922], [2.773, 0.0, 1.961], [0.0, 2.773, 1.961], [2.773, 0.0, 5.883], [0.0, 2.773, 5.883]]}, "structure_after_relaxing_A": {"symbols": ["O", "O", "O", "O", "O", "O", "O", "O", "O", "O", "O", "O", "Ti", "Ge", "Ge", "Ti", "Ba", "Pb", "Ba", "Pb"], "cell": [[5.546, 0.0, 0.0], [0.0, 5.546, 0.0], [-2.1e-05, 7.5e-05, 7.82742]], "positions": [[1.395951, 1.418489, 7.827427], [4.150019, 1.418403, 0.0], [1.395959, 4.127672, 7.82742], [4.150028, 4.127585, -7e-06], [-1e-06, -2.1e-05, 1.9872], [2.772899, 2.773019, 1.926492], [1.354598, 1.377045, 3.913691], [4.191385, 1.377061, 3.913713], [1.354594, 4.169013, 3.913707], [4.191381, 4.16903, 3.913729], [5.54598, 9.5e-05, 5.840221], [2.77308, 2.773055, 5.900928], [-0.0, -0.0, 0.0], [2.773, 2.773, 0.0], [-1.1e-05, 3.7e-05, 3.91371], [2.772989, 2.773037, 3.91371], [2.773026, 5e-06, 1.956861], [0.000125, 2.773043, 1.956854], [2.772952, 7e-05, 5.87056], [-0.000146, 2.773031, 5.870566]]}}], "superlattice": {"thicknesses_A": {"Ba₀.₅Pb₀.₅Ti₀.₅Ge₀.₅O₃": 21.5, "YScO₃": 25.8}, "atoms_held": [1, 3, 6, 8, 11, 14, 17, 20, 23, 26, 29, 31, 34, 36, 39, 42, 45, 48, 51, 53, 56, 59, 63, 66, 70, 73, 76, 79, 82, 85, 89, 92, 95, 98, 102, 105, 108, 111, 115, 118], "structure_before_relaxing_A": {"symbols": ["O", "O", "O", "O", "O", "O", "O", "O", "O", "O", "O", "O", "O", "O", "O", "O", "O", "O", "O", "O", "O", "O", "O", "O", "O", "O", "O", "O", "O", "O", "O", "O", "O", "Ti", "Ti", "Ti", "Ge", "Ge", "Ge", "Ge", "Ge", "Ti", "Ti", "Ti", "Ba", "Ba", "Ba", "Pb", "Pb", "Pb", "Ba", "Ba", "Pb", "Pb", "Pb", "O", "O", "O", "O", "O", "O", "O", "O", "O", "O", "O", "O", "O", "O", "O", "O", "O", "O", "O", "O", "O", "O", "O", "O", "O", "O", "O", "O", "O", "O", "O", "O", "O", "O", "O", "O", "O", "O", "O", "Sc", "Sc", "Sc", "Sc", "Sc", "Sc", "Sc", "Sc", "Sc", "Sc", "Sc", "Sc", "Sc", "Y", "Y", "Y", "Y", "Y", "Y", "Y", "Y", "Y", "Y", "Y", "Y", "Y"], "cell": [[5.546, 0.0, 0.0], [0.0, 5.546, 0.0], [-5.8e-05, 0.000206, 47.346096]], "positions": [[1.395972, 1.418414, 7e-06], [1.395951, 1.418489, 7.827427], [1.39593, 1.418564, 15.654847], [4.149998, 1.418478, 7.82742], [4.149977, 1.418553, 15.65484], [1.39598, 4.127597, -0.0], [1.395959, 4.127672, 7.82742], [1.395938, 4.127747, 15.65484], [4.150007, 4.12766, 7.827413], [4.149986, 4.127735, 15.654833], [-1e-06, 5.545979, 1.9872], [5.545978, 5.4e-05, 9.81462], [5.545957, 0.000129, 17.64204], [2.772899, 2.773019, 1.926492], [2.772878, 2.773094, 9.753912], [2.772857, 2.773169, 17.581332], [1.354598, 1.377045, 3.913691], [1.354577, 1.37712, 11.741111], [1.354556, 1.377195, 19.568531], [4.191385, 1.377061, 3.913713], [4.191364, 1.377136, 11.741133], [4.191343, 1.377211, 19.568553], [1.354594, 4.169013, 3.913707], [1.354573, 4.169088, 11.741127], [1.354552, 4.169163, 19.568547], [4.191381, 4.16903, 3.913729], [4.19136, 4.169105, 11.741149], [4.191339, 4.16918, 19.568569], [5.54598, 9.5e-05, 5.840221], [5.545959, 0.00017, 13.667641], [2.77308, 2.773055, 5.900928], [2.773059, 2.77313, 13.728348], [2.773038, 2.773205, 21.555768], [0.0, 0.0, -0.0], [5.545979, 7.5e-05, 7.82742], [5.545958, 0.00015, 15.65484], [2.772979, 2.773075, 7.82742], [2.772958, 2.77315, 15.65484], [5.545989, 3.7e-05, 3.91371], [5.545968, 0.000112, 11.74113], [5.545947, 0.000187, 19.56855], [2.772989, 2.773037, 3.91371], [2.772968, 2.773112, 11.74113], [2.772947, 2.773187, 19.56855], [2.773026, 5.546005, 1.956861], [2.773005, 8e-05, 9.784281], [2.772984, 0.000155, 17.611701], [0.000125, 2.773043, 1.956854], [0.000104, 2.773118, 9.784274], [8.3e-05, 2.773193, 17.611694], [2.772952, 7e-05, 5.87056], [2.772931, 0.000145, 13.69798], [5.545854, 2.773031, 5.870566], [5.545833, 2.773106, 13.697986], [5.545812, 2.773181, 21.525406], [1.085293, 1.690368, 22.96984], [1.085293, 1.690368, 30.914668], [1.085293, 1.690368, 38.859496], [3.858293, 1.083044, 24.053384], [3.858293, 1.083044, 31.998212], [3.858293, 1.083044, 39.94304], [3.858351, 1.082838, 0.541772], [1.687591, 4.463368, 22.96984], [1.687591, 4.463368, 30.914668], [1.687591, 4.463368, 38.859496], [4.460591, 3.856044, 24.053384], [4.460591, 3.856044, 31.998212], [4.460591, 3.856044, 39.94304], [4.460649, 3.855838, 0.541772], [0.713427, 0.304583, 25.497819], [0.713427, 0.304583, 33.442647], [0.713427, 0.304583, 41.387475], [2.059457, 3.077583, 25.497819], [2.059457, 3.077583, 33.442647], [2.059457, 3.077583, 41.387475], [1.085293, 1.690368, 28.025798], [1.085293, 1.690368, 35.970626], [1.085293, 1.690368, 43.915454], [3.858293, 1.083044, 26.942254], [3.858293, 1.083044, 34.887082], [3.858293, 1.083044, 42.83191], [1.687591, 4.463368, 28.025798], [1.687591, 4.463368, 35.970626], [1.687591, 4.463368, 43.915454], [4.460591, 3.856044, 26.942254], [4.460591, 3.856044, 34.887082], [4.460591, 3.856044, 42.83191], [4.832457, 5.241829, 21.525405], [4.832457, 5.241829, 29.470233], [4.832457, 5.241829, 37.415061], [4.832457, 5.241829, 45.359889], [3.486427, 2.468829, 29.470233], [3.486427, 2.468829, 37.415061], [3.486427, 2.468829, 45.359889], [5.545942, 0.000206, 23.511612], [5.545942, 0.000206, 31.45644], [5.545942, 0.000206, 39.401268], [2.772942, 2.773206, 23.511612], [2.772942, 2.773206, 31.45644], [2.772942, 2.773206, 39.401268], [2.773, 2.773, 0.0], [5.545942, 0.000206, 27.484026], [5.545942, 0.000206, 35.428854], [5.545942, 0.000206, 43.373682], [2.772942, 2.773206, 27.484026], [2.772942, 2.773206, 35.428854], [2.772942, 2.773206, 43.373682], [2.870624, 5.236676, 25.497819], [2.870624, 5.236676, 33.442647], [2.870624, 5.236676, 41.387475], [5.44826, 2.463676, 25.497819], [5.44826, 2.463676, 33.442647], [5.44826, 2.463676, 41.387475], [2.67526, 0.309736, 21.525405], [2.67526, 0.309736, 29.470233], [2.67526, 0.309736, 37.415061], [2.67526, 0.309736, 45.359889], [0.097624, 3.082736, 29.470233], [0.097624, 3.082736, 37.415061], [0.097624, 3.082736, 45.359889]]}, "structure_after_relaxing_A": {"symbols": ["O", "O", "O", "O", "O", "O", "O", "O", "O", "O", "O", "O", "O", "O", "O", "O", "O", "O", "O", "O", "O", "O", "O", "O", "O", "O", "O", "O", "O", "O", "O", "O", "O", "Ti", "Ti", "Ti", "Ge", "Ge", "Ge", "Ge", "Ge", "Ti", "Ti", "Ti", "Ba", "Ba", "Ba", "Pb", "Pb", "Pb", "Ba", "Ba", "Pb", "Pb", "Pb", "O", "O", "O", "O", "O", "O", "O", "O", "O", "O", "O", "O", "O", "O", "O", "O", "O", "O", "O", "O", "O", "O", "O", "O", "O", "O", "O", "O", "O", "O", "O", "O", "O", "O", "O", "O", "O", "O", "O", "Sc", "Sc", "Sc", "Sc", "Sc", "Sc", "Sc", "Sc", "Sc", "Sc", "Sc", "Sc", "Sc", "Y", "Y", "Y", "Y", "Y", "Y", "Y", "Y", "Y", "Y", "Y", "Y", "Y"], "cell": [[5.546, 0.0, 0.0], [0.0, 5.546, 0.0], [-5.8e-05, 0.000206, 47.346096]], "positions": [[1.139711, 1.526895, -0.527086], [1.395951, 1.418489, 7.827427], [1.361636, 1.425785, 15.643686], [4.149998, 1.418478, 7.82742], [4.139373, 1.43, 15.689678], [1.587206, 4.42169, -0.541237], [1.395959, 4.127672, 7.82742], [1.368481, 4.135547, 15.612369], [4.150007, 4.12766, 7.827413], [4.135654, 4.133732, 15.664085], [0.081226, 5.527777, 1.96425], [5.545978, 5.4e-05, 9.81462], [5.586481, -0.045212, 17.664677], [2.728924, 2.761688, 2.016816], [2.772878, 2.773094, 9.753912], [2.648257, 2.807864, 17.550606], [1.377506, 1.339688, 3.96088], [1.354577, 1.37712, 11.741111], [1.367815, 1.329099, 19.712648], [4.211285, 1.360198, 3.905014], [4.191364, 1.377136, 11.741133], [4.164213, 1.410045, 19.373761], [1.359503, 4.151741, 3.959559], [1.354573, 4.169088, 11.741127], [1.398968, 4.28358, 19.80908], [4.224363, 4.160961, 3.878401], [4.19136, 4.169105, 11.741149], [4.066187, 4.265711, 19.585079], [5.534162, -0.012098, 5.852872], [5.545959, 0.00017, 13.667641], [2.821378, 2.769537, 5.928519], [2.773059, 2.77313, 13.728348], [2.962623, 2.480894, 21.435625], [-0.107896, 0.035593, -0.12411], [5.545979, 7.5e-05, 7.82742], [5.544758, -0.024292, 15.648674], [2.772979, 2.773075, 7.82742], [2.763074, 2.772926, 15.657042], [5.526149, 6.6e-05, 3.903804], [5.545968, 0.000112, 11.74113], [5.533501, 0.022372, 19.603567], [2.670602, 2.74537, 3.918074], [2.772968, 2.773112, 11.74113], [2.853429, 2.794647, 19.598649], [2.74235, 5.516564, 1.973701], [2.773005, 8e-05, 9.784281], [2.750457, 0.005632, 17.598044], [-0.128128, 2.822895, 2.080207], [0.000104, 2.773118, 9.784274], [0.03027, 2.734159, 17.546432], [2.769489, -0.010924, 5.88027], [2.772931, 0.000145, 13.69798], [5.454651, 2.776072, 5.902513], [5.545833, 2.773106, 13.697986], [5.614132, 2.780026, 21.566085], [1.026915, 1.805075, 23.34834], [1.085293, 1.690368, 30.914668], [1.085745, 1.695526, 38.854763], [3.944007, 1.132423, 23.972544], [3.858293, 1.083044, 31.998212], [3.867115, 1.100615, 39.939162], [3.926259, 1.043143, 0.005454], [1.921972, 4.63737, 22.997958], [1.687591, 4.463368, 30.914668], [1.685003, 4.469358, 38.854638], [4.486269, 3.910939, 24.03566], [4.460591, 3.856044, 31.998212], [4.450605, 3.873825, 39.9374], [4.551114, 3.873326, 0.078693], [0.759686, 0.254389, 25.517691], [0.713427, 0.304583, 33.442647], [0.727821, 0.323185, 41.36637], [2.118593, 3.120835, 25.514559], [2.059457, 3.077583, 33.442647], [2.040987, 3.09169, 41.359074], [1.139188, 1.677788, 28.024834], [1.085293, 1.690368, 35.970626], [1.080164, 1.698526, 43.916984], [3.917992, 1.110478, 26.89264], [3.858293, 1.083044, 34.887082], [3.863345, 1.091571, 42.817156], [1.697426, 4.442681, 28.067465], [1.687591, 4.463368, 35.970626], [1.700903, 4.482601, 43.883325], [4.498476, 3.868066, 26.925789], [4.460591, 3.856044, 34.887082], [4.456529, 3.873645, 42.81441], [5.133728, 5.687641, 21.429254], [4.839339, 5.243844, 29.470395], [4.832457, 5.241829, 37.415061], [4.933385, 5.30698, 45.321324], [3.512421, 2.467315, 29.473904], [3.486427, 2.468829, 37.415061], [3.420695, 2.537618, 45.267336], [5.67894, -0.030735, 23.545034], [5.545942, 0.000206, 31.45644], [5.54738, 0.008894, 39.384584], [2.771654, 2.778001, 23.578648], [2.772942, 2.773206, 31.45644], [2.769028, 2.781158, 39.385046], [2.810927, 2.824798, -0.112695], [5.579977, -0.003103, 27.484356], [5.545942, 0.000206, 35.428854], [5.577934, 0.006729, 43.319336], [2.822673, 2.792179, 27.486602], [2.772942, 2.773206, 35.428854], [2.744383, 2.782416, 43.322267], [2.955658, 5.267578, 25.43728], [2.870624, 5.236676, 33.442647], [2.883494, 5.243426, 41.370031], [5.508609, 2.446326, 25.458648], [5.44826, 2.463676, 33.442647], [5.432009, 2.473679, 41.366473], [2.82988, 0.137051, 21.330113], [2.682105, 0.312361, 29.475463], [2.67526, 0.309736, 37.415061], [2.683604, 0.326104, 45.334896], [0.128194, 3.085336, 29.45127], [0.097624, 3.082736, 37.415061], [0.06073, 3.079904, 45.378349]]}}, "run_times": ["r²SCAN relaxation of a strained layer in the DFT code, 4 runs (20 atoms): 36 to 54 s each on 16 vCPUs (Intel Xeon).", "r²SCAN bands and permittivity of a strained layer in the DFT code (20 atoms): 127 s on 16 vCPUs (Intel Xeon).", "r²SCAN, HSE06, dielectric-dependent hybrid and spin–orbit levels of a strained layer in the DFT code, 2 runs (20 atoms): 115 to 241 s each on 16 vCPUs (Intel Xeon).", "r²SCAN bands and permittivity of a strained layer in the DFT code (20 atoms): 804 s on 16 vCPUs (Intel Xeon).", "r²SCAN relaxation of the superlattice (120 atoms): 385 s on 16 vCPUs (Intel Xeon)."]}